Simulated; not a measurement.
{"formula": "Ba2MgRuO6", "space_group": "Fm-3m", "property": "magnetic ordering temperature, exchange couplings and magnons", "method": {"name": "r²SCAN linear response, with a classical Monte Carlo", "program": "The DFT code and UppASD 6.0.2", "known_error": "Our tests had too few crystals with such spins to give its error, but a weak ferromagnet's temperature can be over ten times too high."}, "notes": ["These values belong to the calculated collinear order, which may well not be the real one, and another order would have others.", "The spins are turned slightly, with all the electrons free to relax, and the energy is mapped on E = −Σ J e·e over pairs of unit vectors, so a positive J favours parallel spins.", "The response is on a k-mesh of 729 points, with 112 empty bands and a smearing of 0.1 eV.", "The Curie–Weiss temperature is much rougher than an ordering temperature, and can have the wrong sign where couplings compete.", "A coupling's neighbours are the number of such pairs that an atom of its first site has, on average.", "The remaining notes are on the crystal's structure and ground state.", "Without a U, r²SCAN can turn an insulating oxide or halide with moments into a metal.", "r²SCAN can give a metal moments that are too large, or that the real one lacks, and can choose the wrong order."], "caution": "Some of these results are doubtful; see the notes after them.", "values": {"curie_temperature_K": 101, "mean_field_temperature_K": 154, "curie_weiss_temperature_K": 154, "model_keeps_the_order": true, "magnon_bandwidth_meV": 69, "mean_spins_with_what_they_induce_μB": {"Ru": 1.98}, "chief_couplings": [{"pair": "Ru–Ru", "distance_Å": 5.7, "neighbours": 12, "J_meV": 4.7}, {"pair": "Ru–Ru", "distance_Å": 8.06, "neighbours": 6, "J_meV": -1.98}, {"pair": "Ru–Ru", "distance_Å": 9.87, "neighbours": 24, "J_meV": -0.34}]}, "structure": {"cell": {"a": 8.055}, "sites": [["Ba", "8c", 0.25, 0.25, 0.25], ["Mg", "4a", 0, 0, 0], ["Ru", "4b", 0.5, 0.5, 0.5], ["O", "24e", 0.2607, 0, 0]], "relaxed_in": "r²SCAN", "starting_structure": "a calculated one from the Alexandria database"}, "ground_state": {"method": "r²SCAN", "program": "dft", "energy_above_hull_meV_per_atom": 0, "magnetic_order": "ferromagnetic"}, "notes_on_the_results": {"notes": ["An oxide or a halide without a gap is often a false metal, whose couplings can be far from the real crystal's.", "In this calculation it is a metal.", "All of one atom's couplings add up to: Ru +39.9 meV. The model fades them out between 7 and 14 Å, and each sum is of the faded ones, though the chief couplings are given whole.", "In the model this order is stable against every small turn, so no spiral, canting or other order lies lower.", "The order's stiffness depends on distant couplings, which fade out of the model between 7 and 14 Å, so the Monte Carlo's figure is rough.", "The magnons are from linear spin-wave theory without anisotropy, and the stiffness D of ħω = Dq² is 98 meV Å². That is an exchange stiffness A of 0.60 pJ/m. But the long waves depend too much on distant couplings for that to be given as a value. The higher magnons would be broadened by the electrons' spin flips.", "The remaining notes are on the crystal's structure and ground state.", "The Ru ions lie on a symmetry axis and, by a rough count from the net moment, may have their d level partly filled. Uniform strains that split it led to no clearly lower state, but no run started from a Jahn–Teller distortion that alternates from ion to ion. So r²SCAN could have missed a gap that needs such a distortion, or an order of the orbitals or charges.", "The ground state leaves out spin–orbit coupling, which is strong on Ru, and can change or remove the moments, and with them the order and any gap."]}, "run_times": {"this_property": ["r²SCAN single point with exchange couplings (10 atoms, 9×9×9 k-mesh, spin-polarised): 2.0 min on 16 vCPUs (AMD EPYC).", "UppASD, classical Heisenberg Monte Carlo temperature scan with the model's ground state and spin waves (1 spin and 43 couplings per cell, supercells of some thousands of spins): 30 s on 16 vCPUs (AMD EPYC).", "Together these used 41 vCPU-minutes."]}}